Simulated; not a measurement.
{"material": "amorphous AlScO₃ on GaN", "family": "amorphous insulators on GaN and silicon carbide", "design": {"channel": "GaN", "host": "Sc", "guest": "Al", "share": 0.5, "nitrogen": 0}, "what": "one periodic stack of amorphous AlScO₃ and GaN(0001), with two interfaces", "formula": "Al24Ga120Sc24H18N120O81", "method": "Quenched from the melt with the learned potential PET-MAD, and partly relaxed in r²SCAN with the channel's inner planes held. The barriers use this stack's line-up, HSE06 edges for the channel, and dielectric-dependent PBE0 edges for the vibrating glass. The channel is two mirrored halves, whose backs are capped with hydrogen and face each other across a gap.", "check_against_measurements": {"summary": "Barriers for holes were compared with 18 photoemission values from three groups, mostly of simple oxides on GaN. A change of insulator within one group's values was 0.63 eV off, against 1.03 eV for predicting no change, but among the metal oxides alone it was hardly better than predicting no change. Barriers for electrons failed the same check (1.6 eV off, no better than no change), and oxynitrides, the interface's own dipole and the other properties are unchecked.", "properties": {"barrier for holes": {"bar": "missed, with an error in a change of 0.63 eV, where 0.5 was allowed and predicting no change gives 1.03", "least_change_taken_as_resolved": "0.65 eV"}}, "failed": {"barrier for electrons": "an error in a change of 1.63 eV, against a bar of 0.50 and 1.60 for predicting no change"}}, "known_limit": "Against 12 measured cases on GaN and SiC, ten of this method's conduction edges were within about 0.8 eV, as often high as low. MgO's was about 3 eV too low, and that of an oxide of Al and Ti 1.5 eV too high. So a change in the barrier for electrons between insulators was no better than predicting none.", "caveats": ["By our own rule, a cell is partly crystallised if its cations' strongest Bragg peak is over half a perfect crystal's. Glassy ones have 0.15 to 0.4 of it, and some lie between.", "The hybrid's gaps of these glasses can miss those of real films by about 2 eV either way. Silica's is 9.9 eV against a measured 8.9 (Afanas'ev and Stesmans, 2000), and MgO's barriers on GaN are 2.3 eV for holes and 0.1 for electrons, against a measured 1.2 and 2.8 (Supardan and colleagues, 2019)."], "against_photoemission": "This very pair wasn't compared. In the check's Al₂O₃ on GaN, the insulator's conduction edge over the channel's valence edge is 0.13 eV above the median of 3 series of measurements (whose values span 0.8 eV), and the barrier for holes is within 0.1 eV of the median of 2 series of measurements (whose values span 0.8 eV). In the check's Al₀.₆₄Ti₀.₃₆O₁.₆₈ on GaN, the insulator's conduction edge over the channel's valence edge is 1.55 eV above one group's measured value, and the barrier for holes is 0.66 eV above one group's measured value. This design may miss by another amount.", "quench_ps": 13.8, "partly_crystallised": false, "strongest_bragg_peak_of_the_cations": 0.243, "barriers_ev": {"electrons": 2.647, "holes": 0.734}, "r2scan_gap_at_one_k_point_ev": 1.634, "largest_force_left_ev_angstrom": 0.141, "structure_from_learned_potential": {"lattice_angstrom": [[9.567, 5.524, 0.0], [-9.567, 5.524, 0.0], [0.0, 0.0, 47.536]], "sites_fractional": [["Ga", 0.0068, 0.5, 0.5909], ["Ga", 0.1665, 0.833, 0.5902], ["Ga", 0.997, 0.9965, 0.5904], ["Ga", 0.1677, 0.3333, 0.5892], ["Ga", 0.3376, 0.6649, 0.5881], ["Ga", 0.3376, 0.1646, 0.5926], ["Ga", 0.4974, 0.4948, 0.5911], ["Ga", 0.6677, 0.8304, 0.5905], ["Ga", 0.4996, 0.9969, 0.5873], ["Ga", 0.6696, 0.3366, 0.5894], ["Ga", 0.8365, 0.667, 0.5889], ["Ga", 0.8327, 0.1655, 0.5894], ["N", 0.1702, 0.6674, 0.5769], ["N", 0.3325, 0.9993, 0.5765], ["N", 0.1688, 0.1641, 0.5783], ["N", 0.335, 0.4969, 0.576], ["N", 0.5032, 0.8312, 0.5755], ["N", 0.4994, 0.3296, 0.5769], ["N", 0.6649, 0.6624, 0.577], ["N", 0.8321, 0.998, 0.5767], ["N", 0.6667, 0.1678, 0.5766], ["N", 0.8403, 0.5009, 0.5766], ["N", 0.0002, 0.8339, 0.576], ["N", 0.001, 0.3328, 0.5761], ["Ga", 0.1667, 0.6667, 0.5357], ["Ga", 0.3326, 0.0004, 0.5356], ["Ga", 0.1673, 0.166, 0.5363], ["Ga", 0.334, 0.4993, 0.5352], ["Ga", 0.5008, 0.8328, 0.5349], ["Ga", 0.4993, 0.3325, 0.5359], ["Ga", 0.6659, 0.6659, 0.5359], ["Ga", 0.8331, 0.9995, 0.5357], ["Ga", 0.6671, 0.1674, 0.5354], ["Ga", 0.8347, 0.5002, 0.5356], ["Ga", 0.0, 0.8336, 0.5354], ["Ga", 0.0002, 0.3337, 0.5354], ["N", 0.0, 0.5, 0.5221], ["N", 0.1667, 0.8333, 0.5221], ["N", 0.0, 0.0, 0.5221], ["N", 0.1667, 0.3333, 0.5221], ["N", 0.3333, 0.6667, 0.5221], ["N", 0.3333, 0.1667, 0.5221], ["N", 0.5, 0.5, 0.5221], ["N", 0.6667, 0.8333, 0.5221], ["N", 0.5, 0.0, 0.5221], ["N", 0.6667, 0.3333, 0.5221], ["N", 0.8333, 0.6667, 0.5221], ["N", 0.8333, 0.1667, 0.5221], ["Ga", 0.0, 0.5, 0.481], ["Ga", 0.1667, 0.8333, 0.481], ["Ga", 0.0, 0.0, 0.481], ["Ga", 0.1667, 0.3333, 0.481], ["Ga", 0.3333, 0.6667, 0.481], ["Ga", 0.3333, 0.1667, 0.481], ["Ga", 0.5, 0.5, 0.481], ["Ga", 0.6667, 0.8333, 0.481], ["Ga", 0.5, 0.0, 0.481], ["Ga", 0.6667, 0.3333, 0.481], ["Ga", 0.8333, 0.6667, 0.481], ["Ga", 0.8333, 0.1667, 0.481], ["N", 0.1667, 0.6667, 0.4675], ["N", 0.3333, 1.0, 0.4675], ["N", 0.1667, 0.1667, 0.4675], ["N", 0.3333, 0.5, 0.4675], ["N", 0.5, 0.8333, 0.4675], ["N", 0.5, 0.3333, 0.4675], ["N", 0.6667, 0.6667, 0.4675], ["N", 0.8333, 1.0, 0.4675], ["N", 0.6667, 0.1667, 0.4675], ["N", 0.8333, 0.5, 0.4675], ["N", 0.0, 0.8333, 0.4675], ["N", 1.0, 0.3333, 0.4675], ["Ga", 0.1667, 0.6667, 0.4263], ["Ga", 0.3333, 1.0, 0.4263], ["Ga", 0.1667, 0.1667, 0.4263], ["Ga", 0.3333, 0.5, 0.4263], ["Ga", 0.5, 0.8333, 0.4263], ["Ga", 0.5, 0.3333, 0.4263], ["Ga", 0.6667, 0.6667, 0.4263], ["Ga", 0.8333, 1.0, 0.4263], ["Ga", 0.6667, 0.1667, 0.4263], ["Ga", 0.8333, 0.5, 0.4263], ["Ga", 0.0, 0.8333, 0.4263], ["Ga", 1.0, 0.3333, 0.4263], ["N", 0.0, 0.5, 0.4129], ["N", 0.1667, 0.8333, 0.4129], ["N", 0.0, 0.0, 0.4129], ["N", 0.1667, 0.3333, 0.4129], ["N", 0.3333, 0.6667, 0.4129], ["N", 0.3333, 0.1667, 0.4129], ["N", 0.5, 0.5, 0.4129], ["N", 0.6667, 0.8333, 0.4129], ["N", 0.5, 0.0, 0.4129], ["N", 0.6667, 0.3333, 0.4129], ["N", 0.8333, 0.6667, 0.4129], ["N", 0.8333, 0.1667, 0.4129], ["Ga", 0.0, 0.5, 0.3717], ["Ga", 0.1667, 0.8333, 0.3717], ["Ga", 0.0, 0.0, 0.3717], ["Ga", 0.1667, 0.3333, 0.3717], ["Ga", 0.3333, 0.6667, 0.3717], ["Ga", 0.3333, 0.1667, 0.3717], ["Ga", 0.5, 0.5, 0.3717], ["Ga", 0.6667, 0.8333, 0.3717], ["Ga", 0.5, 0.0, 0.3717], ["Ga", 0.6667, 0.3333, 0.3717], ["Ga", 0.8333, 0.6667, 0.3717], ["Ga", 0.8333, 0.1667, 0.3717], ["N", 0.1667, 0.6667, 0.3582], ["N", 0.3333, 1.0, 0.3582], ["N", 0.1667, 0.1667, 0.3582], ["N", 0.3333, 0.5, 0.3582], ["N", 0.5, 0.8333, 0.3582], ["N", 0.5, 0.3333, 0.3582], ["N", 0.6667, 0.6667, 0.3582], ["N", 0.8333, 1.0, 0.3582], ["N", 0.6667, 0.1667, 0.3582], ["N", 0.8333, 0.5, 0.3582], ["N", 0.0, 0.8333, 0.3582], ["N", 1.0, 0.3333, 0.3582], ["H", 0.3333, 1.0, 0.3368], ["H", 0.1667, 0.1667, 0.3368], ["H", 0.3333, 0.5, 0.3368], ["H", 0.5, 0.8333, 0.3368], ["H", 0.6667, 0.6667, 0.3368], ["H", 0.6667, 0.1667, 0.3368], ["H", 0.8333, 0.5, 0.3368], ["H", 0.0, 0.8333, 0.3368], ["H", 1.0, 0.3333, 0.3368], ["Ga", 0.9947, 0.4988, 0.9984], ["Ga", 0.1659, 0.8342, 0.0015], ["Ga", 0.0016, 0.0027, 0.0009], ["Ga", 0.1672, 0.3363, 0.0074], ["Ga", 0.3328, 0.6728, 0.0008], ["Ga", 0.3338, 0.1693, 0.9996], ["Ga", 0.5055, 0.509, 0.9996], ["Ga", 0.6675, 0.838, 0.0009], ["Ga", 0.5002, 0.0041, 0.9994], ["Ga", 0.6617, 0.3348, 0.9995], ["Ga", 0.8346, 0.6718, 0.9988], ["Ga", 0.8292, 0.17, 0.9992], ["N", 0.1618, 0.6637, 0.0132], ["N", 0.3335, 0.0026, 0.0138], ["N", 0.1684, 0.1699, 0.0142], ["N", 0.3347, 0.5045, 0.0133], ["N", 0.5002, 0.8378, 0.0142], ["N", 0.4973, 0.338, 0.0129], ["N", 0.671, 0.6733, 0.0142], ["N", 0.8356, 0.0065, 0.0131], ["N", 0.6641, 0.1707, 0.0139], ["N", 0.8301, 0.5017, 0.0127], ["N", 0.9996, 0.835, 0.0143], ["N", 0.9986, 0.335, 0.0131], ["Ga", 0.1656, 0.6659, 0.0545], ["Ga", 0.3341, 0.0003, 0.0546], ["Ga", 0.1672, 0.1652, 0.0556], ["Ga", 0.3359, 0.5025, 0.0553], ["Ga", 0.5006, 0.8348, 0.0548], ["Ga", 0.5001, 0.3339, 0.0542], ["Ga", 0.6682, 0.6679, 0.0547], ["Ga", 0.8335, 0.0009, 0.0544], ["Ga", 0.6657, 0.167, 0.0545], ["Ga", 0.8326, 0.5005, 0.054], ["Ga", 0.9993, 0.8326, 0.0548], ["Ga", 0.9976, 0.3335, 0.0551], ["N", 0.0, 0.5, 0.0681], ["N", 0.1667, 0.8333, 0.0681], ["N", 0.0, 0.0, 0.0681], ["N", 0.1667, 0.3333, 0.0681], ["N", 0.3333, 0.6667, 0.0681], ["N", 0.3333, 0.1667, 0.0681], ["N", 0.5, 0.5, 0.0681], ["N", 0.6667, 0.8333, 0.0681], ["N", 0.5, 0.0, 0.0681], ["N", 0.6667, 0.3333, 0.0681], ["N", 0.8333, 0.6667, 0.0681], ["N", 0.8333, 0.1667, 0.0681], ["Ga", 0.0, 0.5, 0.1093], ["Ga", 0.1667, 0.8333, 0.1093], ["Ga", 0.0, 0.0, 0.1093], ["Ga", 0.1667, 0.3333, 0.1093], ["Ga", 0.3333, 0.6667, 0.1093], ["Ga", 0.3333, 0.1667, 0.1093], ["Ga", 0.5, 0.5, 0.1093], ["Ga", 0.6667, 0.8333, 0.1093], ["Ga", 0.5, 0.0, 0.1093], ["Ga", 0.6667, 0.3333, 0.1093], ["Ga", 0.8333, 0.6667, 0.1093], ["Ga", 0.8333, 0.1667, 0.1093], ["N", 0.1667, 0.6667, 0.1227], ["N", 0.3333, 1.0, 0.1227], ["N", 0.1667, 0.1667, 0.1227], ["N", 0.3333, 0.5, 0.1227], ["N", 0.5, 0.8333, 0.1227], ["N", 0.5, 0.3333, 0.1227], ["N", 0.6667, 0.6667, 0.1227], ["N", 0.8333, 1.0, 0.1227], ["N", 0.6667, 0.1667, 0.1227], ["N", 0.8333, 0.5, 0.1227], ["N", 0.0, 0.8333, 0.1227], ["N", 1.0, 0.3333, 0.1227], ["Ga", 0.1667, 0.6667, 0.1639], ["Ga", 0.3333, 1.0, 0.1639], ["Ga", 0.1667, 0.1667, 0.1639], ["Ga", 0.3333, 0.5, 0.1639], ["Ga", 0.5, 0.8333, 0.1639], ["Ga", 0.5, 0.3333, 0.1639], ["Ga", 0.6667, 0.6667, 0.1639], ["Ga", 0.8333, 1.0, 0.1639], ["Ga", 0.6667, 0.1667, 0.1639], ["Ga", 0.8333, 0.5, 0.1639], ["Ga", 0.0, 0.8333, 0.1639], ["Ga", 1.0, 0.3333, 0.1639], ["N", 0.0, 0.5, 0.1774], ["N", 0.1667, 0.8333, 0.1774], ["N", 0.0, 0.0, 0.1774], ["N", 0.1667, 0.3333, 0.1774], ["N", 0.3333, 0.6667, 0.1774], ["N", 0.3333, 0.1667, 0.1774], ["N", 0.5, 0.5, 0.1774], ["N", 0.6667, 0.8333, 0.1774], ["N", 0.5, 0.0, 0.1774], ["N", 0.6667, 0.3333, 0.1774], ["N", 0.8333, 0.6667, 0.1774], ["N", 0.8333, 0.1667, 0.1774], ["Ga", 0.0, 0.5, 0.2185], ["Ga", 0.1667, 0.8333, 0.2185], ["Ga", 0.0, 0.0, 0.2185], ["Ga", 0.1667, 0.3333, 0.2185], ["Ga", 0.3333, 0.6667, 0.2185], ["Ga", 0.3333, 0.1667, 0.2185], ["Ga", 0.5, 0.5, 0.2185], ["Ga", 0.6667, 0.8333, 0.2185], ["Ga", 0.5, 0.0, 0.2185], ["Ga", 0.6667, 0.3333, 0.2185], ["Ga", 0.8333, 0.6667, 0.2185], ["Ga", 0.8333, 0.1667, 0.2185], ["N", 0.1667, 0.6667, 0.232], ["N", 0.3333, 1.0, 0.232], ["N", 0.1667, 0.1667, 0.232], ["N", 0.3333, 0.5, 0.232], ["N", 0.5, 0.8333, 0.232], ["N", 0.5, 0.3333, 0.232], ["N", 0.6667, 0.6667, 0.232], ["N", 0.8333, 1.0, 0.232], ["N", 0.6667, 0.1667, 0.232], ["N", 0.8333, 0.5, 0.232], ["N", 0.0, 0.8333, 0.232], ["N", 1.0, 0.3333, 0.232], ["H", 0.3333, 1.0, 0.2535], ["H", 0.1667, 0.1667, 0.2535], ["H", 0.3333, 0.5, 0.2535], ["H", 0.5, 0.8333, 0.2535], ["H", 0.6667, 0.6667, 0.2535], ["H", 0.6667, 0.1667, 0.2535], ["H", 0.8333, 0.5, 0.2535], ["H", 0.0, 0.8333, 0.2535], ["H", 1.0, 0.3333, 0.2535], ["O", 0.2674, 0.0218, 0.804], ["O", 0.7202, 0.7137, 0.9128], ["O", 0.8184, 0.4843, 0.9202], ["Sc", 0.7199, 0.0701, 0.6851], ["Sc", 0.3395, 0.8369, 0.9359], ["Al", 0.2572, 0.6804, 0.8102], ["Al", 0.2753, 0.3906, 0.8111], ["O", 0.1687, 0.8353, 0.9625], ["O", 0.7115, 0.0582, 0.8088], ["O", 0.9459, 0.2562, 0.7728], ["Sc", 0.4598, 0.0761, 0.6558], ["Al", 0.397, 0.4517, 0.8935], ["O", 0.497, 0.8903, 0.675], ["Al", 0.1779, 0.1137, 0.8072], ["O", 0.678, 0.6039, 0.6726], ["O", 0.6457, 0.1936, 0.6716], ["O", 0.872, 0.504, 0.6736], ["Sc", 0.0892, 0.8808, 0.7201], ["Al", 0.4082, 0.6497, 0.7345], ["O", 0.5638, 0.6856, 0.7166], ["O", 0.2249, 0.4398, 0.6763], ["O", 0.4697, 0.4661, 0.8089], ["O", 0.9801, 0.45, 0.7269], ["O", 0.8015, 0.0095, 0.9194], ["O", 0.8053, 0.3277, 0.8114], ["Sc", 0.1357, 0.6188, 0.7471], ["O", 0.645, 0.3339, 0.9599], ["O", 0.0944, 0.3525, 0.8232], ["O", 0.4364, 0.5977, 0.9152], ["O", 0.3314, 0.5765, 0.8208], ["O", 0.792, 0.9358, 0.6831], ["O", 0.3126, 0.008, 0.9197], ["Al", 0.5516, 0.5354, 0.7761], ["O", 0.4873, 0.9653, 0.6253], ["Al", 0.1747, 0.8946, 0.8948], ["Al", 0.4972, 0.8221, 0.6408], ["O", 0.0276, 0.0025, 0.963], ["O", 0.4721, 0.6424, 0.7686], ["Sc", 0.0065, 0.1786, 0.6496], ["Sc", 0.5943, 0.519, 0.7106], ["O", 0.5025, 0.0953, 0.8366], ["O", 0.3833, 0.8149, 0.7851], ["Al", 0.1146, 0.2682, 0.8551], ["Sc", 0.7997, 0.9741, 0.8277], ["O", 0.7869, 0.5612, 0.727], ["Al", 0.2022, 0.5303, 0.647], ["O", 0.9631, 0.4768, 0.9601], ["O", 0.6854, 0.9252, 0.8646], ["O", 0.9379, 0.1378, 0.8595], ["Al", 0.171, 0.9895, 0.9467], ["Sc", 0.1504, 0.9938, 0.6527], ["Al", 0.4985, 0.6896, 0.947], ["O", 0.2712, 0.0481, 0.7408], ["O", 0.1434, 0.8358, 0.628], ["O", 0.1646, 0.7389, 0.9099], ["O", 0.1721, 0.3511, 0.6281], ["Sc", 0.992, 0.6491, 0.9359], ["O", 0.2313, 0.265, 0.7812], ["O", 0.6843, 0.1792, 0.9173], ["O", 0.4986, 0.465, 0.6297], ["Sc", 0.3132, 0.2497, 0.7345], ["Sc", 0.7363, 0.1158, 0.765], ["O", 0.9956, 0.8396, 0.6751], ["O", 0.7414, 0.0728, 0.7244], ["Al", 0.3222, 0.9706, 0.8376], ["O", 0.9805, 0.9937, 0.6298], ["O", 0.1552, 0.1609, 0.6707], ["O", 0.1058, 0.5566, 0.7895], ["Sc", 0.0891, 0.3561, 0.7107], ["O", 0.5062, 0.0092, 0.9603], ["Al", 0.5428, 0.8045, 0.7867], ["Sc", 0.6648, 0.5298, 0.9328], ["Sc", 0.8102, 0.8081, 0.6565], ["Al", 0.6634, 0.0211, 0.9411], ["O", 0.9014, 0.8499, 0.7347], ["O", 0.2912, 0.9559, 0.6814], ["O", 0.8225, 0.6615, 0.6275], ["O", 0.8452, 0.1833, 0.6277], ["O", 0.6888, 0.3696, 0.6281], ["O", 0.2189, 0.6764, 0.6671], ["Sc", 0.043, 0.6853, 0.6584], ["Sc", 0.7404, 0.8771, 0.7257], ["O", 0.5235, 0.8597, 0.9204], ["Sc", 0.8276, 0.3333, 0.6514], ["O", 0.9997, 0.0484, 0.7967], ["O", 0.3446, 0.1502, 0.6326], ["O", 0.2309, 0.2367, 0.8342], ["O", 0.6522, 0.8246, 0.6298], ["Al", 0.0524, 0.1818, 0.7692], ["O", 0.5667, 0.1334, 0.7769], ["O", 0.5113, 0.5811, 0.8663], ["O", 0.319, 0.1502, 0.9611], ["O", 0.3517, 0.6914, 0.9625], ["O", 0.2392, 0.5044, 0.7351], ["O", 0.5314, 0.5563, 0.9625], ["O", 0.8453, 0.6852, 0.9595], ["O", 0.4203, 0.3412, 0.6958], ["Al", 0.9771, 0.3794, 0.8016], ["O", 0.2262, 0.3564, 0.8825], ["O", 0.3587, 0.6579, 0.6271], ["O", 0.0459, 0.7448, 0.7559], ["O", 0.0339, 0.5051, 0.6306], ["O", 0.73, 0.6411, 0.7777], ["O", 0.9244, 0.2503, 0.679], ["O", 0.0426, 0.8911, 0.9179], ["Al", 0.795, 0.3322, 0.9421], ["O", 0.6628, 0.8487, 0.9619], ["Sc", 0.4796, 0.1974, 0.9312], ["Al", 0.5006, 0.6101, 0.831], ["Al", 0.3213, 0.8122, 0.691], ["Sc", 0.3662, 0.9916, 0.772], ["O", 0.8001, 0.1815, 0.9617], ["Al", 0.6403, 0.1734, 0.8137], ["Sc", 0.3271, 0.3408, 0.6597], ["O", 0.2149, 0.9765, 0.8636], ["O", 0.4882, 0.3683, 0.9119], ["Sc", 0.8618, 0.8771, 0.9355], ["O", 0.3427, 0.7685, 0.726], ["O", 0.1025, 0.2009, 0.7329], ["O", 0.2623, 0.7928, 0.8349], ["O", 0.0772, 0.7027, 0.7055], ["Al", 0.8642, 0.694, 0.7545], ["Al", 0.6712, 0.5119, 0.642], ["O", 0.6784, 0.9112, 0.7639], ["Sc", 0.7826, 0.0991, 0.8858], ["Al", 0.9124, 0.541, 0.709], ["O", 0.4891, 0.4158, 0.7481], ["O", 0.6183, 0.7753, 0.8172], ["Sc", 0.5922, 0.7591, 0.8911]]}, "structure_after_r2scan": {"lattice_angstrom": [[9.567, 5.524, 0.0], [-9.567, 5.524, 0.0], [0.0, 0.0, 47.536]], "sites_fractional": [["Ga", 0.0053, 0.4982, 0.5909], ["Ga", 0.1657, 0.8319, 0.5903], ["Ga", 0.9956, 0.9951, 0.5908], ["Ga", 0.1672, 0.3319, 0.5891], ["Ga", 0.3364, 0.6635, 0.5883], ["Ga", 0.3368, 0.1626, 0.5931], ["Ga", 0.4963, 0.4935, 0.5913], ["Ga", 0.666, 0.8296, 0.5912], ["Ga", 0.4988, 0.9957, 0.5878], ["Ga", 0.6685, 0.3353, 0.5898], ["Ga", 0.8353, 0.6662, 0.5891], ["Ga", 0.8329, 0.1654, 0.5896], ["N", 0.1694, 0.6662, 0.5769], ["N", 0.3324, 0.9984, 0.5767], ["N", 0.1682, 0.1625, 0.5784], ["N", 0.3345, 0.4962, 0.576], ["N", 0.5021, 0.8302, 0.5757], ["N", 0.4986, 0.3284, 0.5771], ["N", 0.6638, 0.6621, 0.5772], ["N", 0.8309, 0.9969, 0.577], ["N", 0.666, 0.1667, 0.5769], ["N", 0.8391, 0.4999, 0.5767], ["N", 0.9993, 0.833, 0.5761], ["N", 0.0009, 0.3319, 0.576], ["Ga", 0.1666, 0.6667, 0.5358], ["Ga", 0.3327, 0.0004, 0.5358], ["Ga", 0.1674, 0.1657, 0.5366], ["Ga", 0.334, 0.4993, 0.5353], ["Ga", 0.5008, 0.8328, 0.5352], ["Ga", 0.4992, 0.3322, 0.5361], ["Ga", 0.6657, 0.666, 0.5361], ["Ga", 0.8328, 0.9992, 0.5359], ["Ga", 0.6669, 0.1673, 0.5357], ["Ga", 0.8346, 0.5001, 0.5358], ["Ga", 0.9998, 0.8336, 0.5355], ["Ga", 0.0002, 0.3336, 0.5355], ["N", 0.0, 0.5, 0.5221], ["N", 0.1667, 0.8333, 0.5221], ["N", 0.0, 0.0, 0.5221], ["N", 0.1667, 0.3333, 0.5221], ["N", 0.3333, 0.6667, 0.5221], ["N", 0.3333, 0.1667, 0.5221], ["N", 0.5, 0.5, 0.5221], ["N", 0.6667, 0.8333, 0.5221], ["N", 0.5, 0.0, 0.5221], ["N", 0.6667, 0.3333, 0.5221], ["N", 0.8333, 0.6667, 0.5221], ["N", 0.8333, 0.1667, 0.5221], ["Ga", 0.0, 0.5, 0.481], ["Ga", 0.1667, 0.8333, 0.481], ["Ga", 0.0, 0.0, 0.481], ["Ga", 0.1667, 0.3333, 0.481], ["Ga", 0.3333, 0.6667, 0.481], ["Ga", 0.3333, 0.1667, 0.481], ["Ga", 0.5, 0.5, 0.481], ["Ga", 0.6667, 0.8333, 0.481], ["Ga", 0.5, 0.0, 0.481], ["Ga", 0.6667, 0.3333, 0.481], ["Ga", 0.8333, 0.6667, 0.481], ["Ga", 0.8333, 0.1667, 0.481], ["N", 0.1667, 0.6667, 0.4675], ["N", 0.3333, 1.0, 0.4675], ["N", 0.1667, 0.1667, 0.4675], ["N", 0.3333, 0.5, 0.4675], ["N", 0.5, 0.8333, 0.4675], ["N", 0.5, 0.3333, 0.4675], ["N", 0.6667, 0.6667, 0.4675], ["N", 0.8333, 1.0, 0.4675], ["N", 0.6667, 0.1667, 0.4675], ["N", 0.8333, 0.5, 0.4675], ["N", 0.0, 0.8333, 0.4675], ["N", 1.0, 0.3333, 0.4675], ["Ga", 0.1667, 0.6667, 0.4263], ["Ga", 0.3333, 1.0, 0.4263], ["Ga", 0.1667, 0.1667, 0.4263], ["Ga", 0.3333, 0.5, 0.4263], ["Ga", 0.5, 0.8333, 0.4263], ["Ga", 0.5, 0.3333, 0.4263], ["Ga", 0.6667, 0.6667, 0.4263], ["Ga", 0.8333, 1.0, 0.4263], ["Ga", 0.6667, 0.1667, 0.4263], ["Ga", 0.8333, 0.5, 0.4263], ["Ga", 0.0, 0.8333, 0.4263], ["Ga", 1.0, 0.3333, 0.4263], ["N", 0.0, 0.5, 0.4129], ["N", 0.1667, 0.8333, 0.4129], ["N", 0.0, 0.0, 0.4129], ["N", 0.1667, 0.3333, 0.4129], ["N", 0.3333, 0.6667, 0.4129], ["N", 0.3333, 0.1667, 0.4129], ["N", 0.5, 0.5, 0.4129], ["N", 0.6667, 0.8333, 0.4129], ["N", 0.5, 0.0, 0.4129], ["N", 0.6667, 0.3333, 0.4129], ["N", 0.8333, 0.6667, 0.4129], ["N", 0.8333, 0.1667, 0.4129], ["Ga", 0.0, 0.5, 0.3717], ["Ga", 0.1667, 0.8333, 0.3717], ["Ga", 0.0, 0.0, 0.3717], ["Ga", 0.1667, 0.3333, 0.3717], ["Ga", 0.3333, 0.6667, 0.3717], ["Ga", 0.3333, 0.1667, 0.3717], ["Ga", 0.5, 0.5, 0.3717], ["Ga", 0.6667, 0.8333, 0.3717], ["Ga", 0.5, 0.0, 0.3717], ["Ga", 0.6667, 0.3333, 0.3717], ["Ga", 0.8333, 0.6667, 0.3717], ["Ga", 0.8333, 0.1667, 0.3717], ["N", 0.1667, 0.6667, 0.3582], ["N", 0.3333, 1.0, 0.3582], ["N", 0.1667, 0.1667, 0.3582], ["N", 0.3333, 0.5, 0.3582], ["N", 0.5, 0.8333, 0.3582], ["N", 0.5, 0.3333, 0.3582], ["N", 0.6667, 0.6667, 0.3582], ["N", 0.8333, 1.0, 0.3582], ["N", 0.6667, 0.1667, 0.3582], ["N", 0.8333, 0.5, 0.3582], ["N", 0.0, 0.8333, 0.3582], ["N", 1.0, 0.3333, 0.3582], ["H", 0.3333, 1.0, 0.3368], ["H", 0.1667, 0.1667, 0.3368], ["H", 0.3333, 0.5, 0.3368], ["H", 0.5, 0.8333, 0.3368], ["H", 0.6667, 0.6667, 0.3368], ["H", 0.6667, 0.1667, 0.3368], ["H", 0.8333, 0.5, 0.3368], ["H", 0.0, 0.8333, 0.3368], ["H", 1.0, 0.3333, 0.3368], ["Ga", 0.9945, 0.4983, 0.9983], ["Ga", 0.1659, 0.8332, 0.0013], ["Ga", 0.0016, 0.0015, 0.0005], ["Ga", 0.1673, 0.3359, 0.007], ["Ga", 0.3331, 0.672, 0.0007], ["Ga", 0.3337, 0.1679, 0.9992], ["Ga", 0.5057, 0.5085, 0.9995], ["Ga", 0.6675, 0.8371, 0.0008], ["Ga", 0.5, 0.003, 0.9989], ["Ga", 0.6618, 0.3338, 0.9994], ["Ga", 0.8343, 0.6707, 0.9986], ["Ga", 0.829, 0.1692, 0.9992], ["N", 0.1622, 0.663, 0.0132], ["N", 0.3337, 0.0017, 0.0137], ["N", 0.1684, 0.1693, 0.0139], ["N", 0.3351, 0.5041, 0.0133], ["N", 0.5005, 0.8374, 0.0141], ["N", 0.4971, 0.337, 0.0127], ["N", 0.6712, 0.6727, 0.0142], ["N", 0.836, 0.0058, 0.0129], ["N", 0.6638, 0.1696, 0.0139], ["N", 0.8299, 0.5009, 0.0128], ["N", 0.9998, 0.8342, 0.0141], ["N", 0.9985, 0.3345, 0.0131], ["Ga", 0.1656, 0.6659, 0.0543], ["Ga", 0.3342, 0.0002, 0.0544], ["Ga", 0.1672, 0.1651, 0.0553], ["Ga", 0.3358, 0.5024, 0.0551], ["Ga", 0.5007, 0.8349, 0.0546], ["Ga", 0.5, 0.3338, 0.054], ["Ga", 0.6684, 0.668, 0.0546], ["Ga", 0.8335, 0.0007, 0.0542], ["Ga", 0.6654, 0.1668, 0.0544], ["Ga", 0.8324, 0.5005, 0.0539], ["Ga", 0.9992, 0.8324, 0.0546], ["Ga", 0.9976, 0.3335, 0.055], ["N", 0.0, 0.5, 0.0681], ["N", 0.1667, 0.8333, 0.0681], ["N", 0.0, 0.0, 0.0681], ["N", 0.1667, 0.3333, 0.0681], ["N", 0.3333, 0.6667, 0.0681], ["N", 0.3333, 0.1667, 0.0681], ["N", 0.5, 0.5, 0.0681], ["N", 0.6667, 0.8333, 0.0681], ["N", 0.5, 0.0, 0.0681], ["N", 0.6667, 0.3333, 0.0681], ["N", 0.8333, 0.6667, 0.0681], ["N", 0.8333, 0.1667, 0.0681], ["Ga", 0.0, 0.5, 0.1093], ["Ga", 0.1667, 0.8333, 0.1093], ["Ga", 0.0, 0.0, 0.1093], ["Ga", 0.1667, 0.3333, 0.1093], ["Ga", 0.3333, 0.6667, 0.1093], ["Ga", 0.3333, 0.1667, 0.1093], ["Ga", 0.5, 0.5, 0.1093], ["Ga", 0.6667, 0.8333, 0.1093], ["Ga", 0.5, 0.0, 0.1093], ["Ga", 0.6667, 0.3333, 0.1093], ["Ga", 0.8333, 0.6667, 0.1093], ["Ga", 0.8333, 0.1667, 0.1093], ["N", 0.1667, 0.6667, 0.1227], ["N", 0.3333, 1.0, 0.1227], ["N", 0.1667, 0.1667, 0.1227], ["N", 0.3333, 0.5, 0.1227], ["N", 0.5, 0.8333, 0.1227], ["N", 0.5, 0.3333, 0.1227], ["N", 0.6667, 0.6667, 0.1227], ["N", 0.8333, 1.0, 0.1227], ["N", 0.6667, 0.1667, 0.1227], ["N", 0.8333, 0.5, 0.1227], ["N", 0.0, 0.8333, 0.1227], ["N", 1.0, 0.3333, 0.1227], ["Ga", 0.1667, 0.6667, 0.1639], ["Ga", 0.3333, 1.0, 0.1639], ["Ga", 0.1667, 0.1667, 0.1639], ["Ga", 0.3333, 0.5, 0.1639], ["Ga", 0.5, 0.8333, 0.1639], ["Ga", 0.5, 0.3333, 0.1639], ["Ga", 0.6667, 0.6667, 0.1639], ["Ga", 0.8333, 1.0, 0.1639], ["Ga", 0.6667, 0.1667, 0.1639], ["Ga", 0.8333, 0.5, 0.1639], ["Ga", 0.0, 0.8333, 0.1639], ["Ga", 1.0, 0.3333, 0.1639], ["N", 0.0, 0.5, 0.1774], ["N", 0.1667, 0.8333, 0.1774], ["N", 0.0, 0.0, 0.1774], ["N", 0.1667, 0.3333, 0.1774], ["N", 0.3333, 0.6667, 0.1774], ["N", 0.3333, 0.1667, 0.1774], ["N", 0.5, 0.5, 0.1774], ["N", 0.6667, 0.8333, 0.1774], ["N", 0.5, 0.0, 0.1774], ["N", 0.6667, 0.3333, 0.1774], ["N", 0.8333, 0.6667, 0.1774], ["N", 0.8333, 0.1667, 0.1774], ["Ga", 0.0, 0.5, 0.2185], ["Ga", 0.1667, 0.8333, 0.2185], ["Ga", 0.0, 0.0, 0.2185], ["Ga", 0.1667, 0.3333, 0.2185], ["Ga", 0.3333, 0.6667, 0.2185], ["Ga", 0.3333, 0.1667, 0.2185], ["Ga", 0.5, 0.5, 0.2185], ["Ga", 0.6667, 0.8333, 0.2185], ["Ga", 0.5, 0.0, 0.2185], ["Ga", 0.6667, 0.3333, 0.2185], ["Ga", 0.8333, 0.6667, 0.2185], ["Ga", 0.8333, 0.1667, 0.2185], ["N", 0.1667, 0.6667, 0.232], ["N", 0.3333, 1.0, 0.232], ["N", 0.1667, 0.1667, 0.232], ["N", 0.3333, 0.5, 0.232], ["N", 0.5, 0.8333, 0.232], ["N", 0.5, 0.3333, 0.232], ["N", 0.6667, 0.6667, 0.232], ["N", 0.8333, 1.0, 0.232], ["N", 0.6667, 0.1667, 0.232], ["N", 0.8333, 0.5, 0.232], ["N", 0.0, 0.8333, 0.232], ["N", 1.0, 0.3333, 0.232], ["H", 0.3333, 1.0, 0.2535], ["H", 0.1667, 0.1667, 0.2535], ["H", 0.3333, 0.5, 0.2535], ["H", 0.5, 0.8333, 0.2535], ["H", 0.6667, 0.6667, 0.2535], ["H", 0.6667, 0.1667, 0.2535], ["H", 0.8333, 0.5, 0.2535], ["H", 0.0, 0.8333, 0.2535], ["H", 1.0, 0.3333, 0.2535], ["O", 0.2661, 0.0078, 0.8047], ["O", 0.7152, 0.7102, 0.9131], ["O", 0.8161, 0.4804, 0.9201], ["Sc", 0.7155, 0.0641, 0.6866], ["Sc", 0.3385, 0.8313, 0.9355], ["Al", 0.256, 0.6681, 0.8119], ["Al", 0.275, 0.3787, 0.8114], ["O", 0.1683, 0.8309, 0.9625], ["O", 0.7094, 0.0448, 0.8104], ["O", 0.9473, 0.2455, 0.7735], ["Sc", 0.4518, 0.0651, 0.6571], ["Al", 0.3919, 0.4406, 0.8941], ["O", 0.4839, 0.8835, 0.6758], ["Al", 0.1782, 0.1017, 0.8078], ["O", 0.6764, 0.5992, 0.6729], ["O", 0.6399, 0.1847, 0.6717], ["O", 0.8739, 0.5007, 0.6744], ["Sc", 0.092, 0.8792, 0.7199], ["Al", 0.4069, 0.6425, 0.7353], ["O", 0.562, 0.6775, 0.7175], ["O", 0.2177, 0.4315, 0.6764], ["O", 0.4698, 0.4541, 0.809], ["O", 0.9838, 0.4485, 0.7274], ["O", 0.8043, 0.0103, 0.9197], ["O", 0.802, 0.3123, 0.8118], ["Sc", 0.1369, 0.6113, 0.7491], ["O", 0.6438, 0.3303, 0.9599], ["O", 0.0936, 0.3405, 0.8239], ["O", 0.4307, 0.5878, 0.9154], ["O", 0.3302, 0.5631, 0.8217], ["O", 0.7815, 0.9253, 0.6843], ["O", 0.3108, 0.0015, 0.9193], ["Al", 0.553, 0.5272, 0.7764], ["O", 0.4836, 0.9614, 0.6257], ["Al", 0.1728, 0.8868, 0.8947], ["Al", 0.4909, 0.8177, 0.6417], ["O", 0.027, 0.9971, 0.9627], ["O", 0.4718, 0.6325, 0.7692], ["Sc", 0.0065, 0.1799, 0.65], ["Sc", 0.5954, 0.5127, 0.7109], ["O", 0.5008, 0.0839, 0.8386], ["O", 0.3797, 0.8006, 0.7863], ["Al", 0.1129, 0.2559, 0.8554], ["Sc", 0.801, 0.9617, 0.8282], ["O", 0.7921, 0.5606, 0.7269], ["Al", 0.1989, 0.5245, 0.6469], ["O", 0.9602, 0.4746, 0.9602], ["O", 0.6856, 0.9144, 0.8653], ["O", 0.9356, 0.1262, 0.8597], ["Al", 0.1699, 0.9839, 0.9463], ["Sc", 0.1449, 0.9901, 0.653], ["Al", 0.4989, 0.6879, 0.9463], ["O", 0.2721, 0.0415, 0.7414], ["O", 0.1422, 0.8342, 0.6281], ["O", 0.1642, 0.7326, 0.9099], ["O", 0.1715, 0.3491, 0.6279], ["Sc", 0.9896, 0.6453, 0.9354], ["O", 0.2308, 0.2526, 0.7818], ["O", 0.6817, 0.1747, 0.9173], ["O", 0.4973, 0.4637, 0.6299], ["Sc", 0.3145, 0.2433, 0.7349], ["Sc", 0.7352, 0.1072, 0.7665], ["O", 0.9915, 0.8338, 0.6753], ["O", 0.737, 0.0654, 0.7258], ["Al", 0.3207, 0.9586, 0.8384], ["O", 0.9782, 0.9926, 0.6301], ["O", 0.1528, 0.1583, 0.6709], ["O", 0.1036, 0.5459, 0.7912], ["Sc", 0.0864, 0.3489, 0.7115], ["O", 0.5055, 0.0054, 0.9599], ["Al", 0.541, 0.7932, 0.7876], ["Sc", 0.6619, 0.5257, 0.9325], ["Sc", 0.8054, 0.8042, 0.6572], ["Al", 0.6642, 0.0181, 0.9409], ["O", 0.9027, 0.8464, 0.7352], ["O", 0.2802, 0.9483, 0.6827], ["O", 0.8213, 0.6594, 0.6277], ["O", 0.8462, 0.1842, 0.6277], ["O", 0.6881, 0.3685, 0.6285], ["O", 0.2136, 0.6683, 0.6671], ["Sc", 0.04, 0.6812, 0.6579], ["Sc", 0.738, 0.8696, 0.7267], ["O", 0.5234, 0.852, 0.9206], ["Sc", 0.8226, 0.3277, 0.6523], ["O", 1.0, 0.0371, 0.7974], ["O", 0.3416, 0.1455, 0.6331], ["O", 0.2311, 0.2257, 0.8348], ["O", 0.6478, 0.8228, 0.6305], ["Al", 0.0521, 0.1697, 0.7696], ["O", 0.5605, 0.115, 0.7785], ["O", 0.5072, 0.5656, 0.8667], ["O", 0.3187, 0.1434, 0.9609], ["O", 0.352, 0.6885, 0.9625], ["O", 0.2394, 0.4957, 0.7359], ["O", 0.5326, 0.556, 0.9624], ["O", 0.843, 0.681, 0.9594], ["O", 0.4185, 0.3366, 0.6962], ["Al", 0.9755, 0.3668, 0.8025], ["O", 0.2203, 0.3437, 0.8835], ["O", 0.3552, 0.6538, 0.6273], ["O", 0.0465, 0.7377, 0.756], ["O", 0.0314, 0.5013, 0.6305], ["O", 0.7311, 0.634, 0.7779], ["O", 0.9187, 0.2423, 0.68], ["O", 0.0402, 0.8816, 0.9179], ["Al", 0.7932, 0.3287, 0.942], ["O", 0.6635, 0.8479, 0.9619], ["Sc", 0.4795, 0.1903, 0.931], ["Al", 0.4997, 0.5958, 0.8312], ["Al", 0.3042, 0.7995, 0.6925], ["Sc", 0.3614, 0.9763, 0.772], ["O", 0.7985, 0.1792, 0.9617], ["Al", 0.6365, 0.1588, 0.815], ["Sc", 0.3263, 0.3372, 0.6601], ["O", 0.2079, 0.9649, 0.8631], ["O", 0.4854, 0.3612, 0.9126], ["Sc", 0.8598, 0.8742, 0.9353], ["O", 0.3392, 0.7608, 0.7274], ["O", 0.1028, 0.1922, 0.7333], ["O", 0.2656, 0.7813, 0.837], ["O", 0.086, 0.7033, 0.7053], ["Al", 0.8661, 0.6907, 0.7548], ["Al", 0.6692, 0.5098, 0.6421], ["O", 0.6769, 0.9019, 0.7652], ["Sc", 0.7793, 0.0907, 0.8851], ["Al", 0.9197, 0.542, 0.7094], ["O", 0.492, 0.408, 0.7483], ["O", 0.6163, 0.7625, 0.8181], ["Sc", 0.5831, 0.7462, 0.8901]]}, "definitions": "The barrier for holes is the channel's valence edge less the insulator's, and that for electrons is the insulator's conduction edge less the channel's. By our own rule, the glass's valence edge passes over one filled level for every 20 anions, which in oxides usually puts it 0.2 to 0.7 eV under the highest, and with nitrogen can put it further. Its conduction edge passes over up to as many empty levels that are spread over fewer than ten atoms.", "run_times": ["r²SCAN and HSE06 on the channel's crystal (4 atoms): 11 s on 16 vCPUs (Intel Xeon).", "melt, quench and vibrations of the glass with PET-MAD, 6 runs (115 atoms): 2,733 to 3,621 s each on 4 vCPUs (AMD EPYC).", "r²SCAN relaxation of the glass in the DFT code, 6 runs (115 atoms): 91 to 997 s each on 16 vCPUs (AMD EPYC, Intel Xeon).", "levels of the glass in the DFT code, once with HSE06 and twice with dielectric-dependent PBE0, 6 runs (115 atoms): 231 to 349 s each on 16 vCPUs (AMD EPYC, Intel Xeon).", "melt and quench of the insulator on the channel with PET-MAD, 10 runs (297 atoms): 709 to 1,213 s each on 16 vCPUs (AMD EPYC, Intel Xeon).", "r²SCAN relaxation of the stack in the DFT code, 10 runs (387 atoms): 383 to 1,516 s each on 16 vCPUs (AMD EPYC, Intel Xeon)."]}